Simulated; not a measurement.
{"formula": "CaMoSbO6", "space_group": "C2/c", "property": "effective masses", "method": {"name": "r²SCAN+U without spin–orbit coupling or phonons, as the bare bands' conductivity masses, averaged over each edge's carriers at 300 K", "program": "The DFT code and BoltzTraP2 26.3.1"}, "notes": ["A carrier's mass is the harmonic mean over directions.", "The distance to the next band is the least at one k-point, among the states within 0.1 eV of the edge.", "Spin–orbit coupling on its heavy atoms can change the masses markedly.", "The moments are held in their order, which a real crystal may have lost at 300 K. Another order, even of nearly the same energy, can halve or double a heavy mass.", "Values are capped at 50 mₑ. A heavier mass is only rough, and the interpolation's noise can make it far too light.", "These masses can depend strongly on the U, and with the same U two codes differed by a quarter in one of our tests. Real carriers in such a crystal may hop as small polarons, which are left out.", "The remaining notes are on the crystal's structure and ground state.", "The gap in r²SCAN+U may be too narrow, but a U on Mo or W can also open a gap in a crystal that is really a metal.", "r²SCAN+U can choose the wrong magnetic order, or give one to a crystal that really has none.", "A U can give moments to a compound with one d electron that really has none, as it does the metal SrVO₃, and VO₂, whose ions really pair.", "With a U, an order of the d orbitals can distort a crystal far more than it really does."], "caution": "Some of these results are doubtful; see the notes after them.", "values": {"electron_mass_mₑ": 2.7, "electron_masses_by_direction_mₑ": {"along a": 1.0, "along b": 9.5, "along c": "over 50"}, "electron_density_of_states_mass_mₑ": 6.7, "effective_density_of_conduction_states_at_300_K_per_cm3": 4.3e+20, "distance_to_the_next_conduction_band_of_its_spin_eV": 0.0, "hole_mass_mₑ": 8.7, "hole_masses_by_direction_mₑ": {"at 7° from [10−1]": 5.5, "along b": 9.2, "at 28° from [101]": 18}, "hole_density_of_states_mass_mₑ": 8.5, "effective_density_of_valence_states_at_300_K_per_cm3": 6.2e+20, "distance_to_the_next_valence_band_of_its_spin_eV": 0.0}, "structure": {"cell": {"a": 5.164, "b": 9.353, "c": 9.93, "beta": 91.25}, "sites": [["Ca", "4a", 0, 0, 0], ["Mo", "4e", 0, 0.3372, 0.25], ["Sb", "4e", 0, 0.6599, 0.25], ["O", "8f", 0.1274, 0.4955, 0.1408], ["O", "8f", 0.1843, 0.1799, 0.141], ["O", "8f", 0.1903, 0.1902, 0.6434]], "relaxed_in": "r²SCAN+U (U = 2.7 eV on Mo)", "starting_structure": "a calculated one from the Alexandria database"}, "ground_state": {"method": "r²SCAN+U", "program": "dft", "energy_above_hull_meV_per_atom": 101, "magnetic_order": "antiferromagnetic"}, "notes_on_the_results": {"notes": ["Electrons: 1.01 mₑ along a, 9.49 along b and 280 along c, with a harmonic mean of 2.72. Their density-of-states mass, with all bands and valleys, is 6.69 mₑ. Two bands of one spin meet at the edge.", "The magnetic cell is twice as large as the crystal's primitive cell. That folds the bands, so the next band can be the same one, brought from another wavevector.", "The remaining notes are on the crystal's structure and ground state.", "The crystal's relaxation began in space group P-31c with 18 atoms in the primitive cell, and didn't keep that symmetry."], "on_the_method": {"known_error": "We have no test on magnets or on bands as narrow as its holes', whose masses depend strongly on the functional and the U, and whose real carriers often hop as small polarons."}}, "run_times": {"this_property": ["r²SCAN+U single point with band energies, 6 runs (36 atoms, 96 k-points, spin-polarised): from 36 s (bands at 1 k-point) to 3.9 min (bands at 320 k-points) on 16 vCPUs (AMD EPYC), summing to 13 min.", "BoltzTraP2, band interpolation and Boltzmann transport (36 atoms, 10 bands, 515 irreducible k-points): 5 s on 4 vCPUs (AMD EPYC).", "Together these used 3.6 vCPU-hours."]}}